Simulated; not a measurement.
{"formula": "FeSn4", "space_group": "I4/mmm", "property": "electric field gradients and quadrupole couplings", "method": {"name": "r²SCAN", "program": "dft", "known_error": "In our tests on 74 crystals, none a known magnet or with a U, 83 quadrupole couplings lay typically 10% from the measured ones, but small ones can be far off, and in four salts with nearly degenerate d orbitals Fe's Mössbauer splittings were mostly 1.6 to 3 times too large."}, "notes": ["The gradients are for atoms at rest. Vzz is the tensor's principal value of largest size.", "Spin–orbit coupling is left out, which can move the gradients at and beside Sn. In our tests it moved some heavy elements' by next to nothing, and Bi's in Bi₂Se₃ by over half.", "The gradients are those of the magnetic state, whose order, uneven filling of the orbitals or slight distortion can give a site a gradient or an asymmetry that the structure's symmetry forbids. Where it makes a site's atoms differ, the largest is given.", "The remaining notes are on the crystal's structure and ground state.", "r²SCAN puts the magnetic metals Cr, Fe and Co too low in energy beside many of their compounds, so one that has been made can seem unstable, most of all where that element is among its competing phases. r²SCAN puts grey tin, the reference for Sn, about 0.1 eV per atom too far below white tin, the metal (against the real difference in Mehl et al., arXiv:2010.07168). So a metal's formation energy can be about 0.1 eV too high for each Sn atom, as our fit to measured intermetallics also finds, with a wide scatter. That changes its energy above the hull only where elemental Sn is a competing phase.", "r²SCAN can give a metal moments that are too large, or that the real one lacks, and can choose the wrong order."], "caution": "Some of these results are doubtful; see the notes after them.", "values": {"sites": {"Fe": {"Vzz_1e21_V_per_m2": -5.85, "asymmetry": 0.0, "Vzz_axis": "along c"}, "Sn": {"Vzz_1e21_V_per_m2": 12.0, "asymmetry": 0.38}}}, "structure": {"cell": {"a": 4.421, "c": 12.288}, "sites": [["Fe", "2a", 0, 0, 0], ["Sn", "8g", 0, 0.5, 0.1299]], "relaxed_in": "r²SCAN", "starting_structure": "a calculated one from the Alexandria database"}, "ground_state": {"method": "r²SCAN", "program": "dft", "energy_above_hull_meV_per_atom": 153, "magnetic_order": "ferromagnetic", "kind_of_order_is_decided_in_this_method": false}, "notes_on_the_results": {"notes": ["By Löwdin's projections, Fe's d orbitals hold 6.91 electrons, and dxy + dx²−y² − (dxz + dyz)/2 − dz² is −0.30, with z along the axis of Vzz. These counts move charge from anions to cations, so they compare only between sites with like neighbours, and to about 0.03 electron. A positive imbalance makes Vzz more positive, but uneven p orbitals, which aren't counted, often outweigh it.", "At Sn, a coarser mesh of k-points may change the gradient by up to a quarter, or by 0.04 × 10²¹ V/m² where it is small.", "The remaining notes are on the crystal's structure and ground state.", "The crystal's relaxation began in space group Ccce with 10 atoms in the primitive cell, and ended within 0.03 Å of the higher symmetry of space group I4/mmm.", "The magnetic order is undecided, since the lowest states are too close to rank with confidence."]}, "run_times": {"this_property": ["r²SCAN single point with electric field gradients, 2 runs (10 atoms, spin-polarised): 71 s (800 k-points) and 1.9 min (1,920 k-points) on 16 vCPUs (AMD EPYC).", "r²SCAN single point (10 atoms, 360 k-points, spin-polarised): 47 s on 16 vCPUs (AMD EPYC).", "Together these used 63 vCPU-minutes."]}}